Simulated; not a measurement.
{"formula": "TiNb5", "space_group": "Cmmm", "property": "electric field gradients and quadrupole couplings", "method": {"name": "r²SCAN", "program": "dft", "known_error": "In our tests on 74 crystals, 83 quadrupole couplings of various elements lay typically 10% from the measured ones, and within 25% four times in five, though small ones can be far off."}, "notes": ["The gradients are for atoms at rest. Vzz is the tensor's principal value of largest size. A coupling is the size of eQVzz/h, for the isotope's tabulated quadrupole moment Q (Stone, IAEA, INDC(NDS)-0833, 2021). A site's number counts its element's sites in the structure's order."], "caution": "Some of these results are doubtful; see the notes after them.", "values": {"sites": {"Ti": {"Vzz_1e21_V_per_m2": 0.64, "asymmetry": 0.02, "isotope": "49Ti", "quadrupole_coupling_size_MHz": 3.8, "highest_NQR_line_MHz": 0.814}, "Nb1": {"Vzz_1e21_V_per_m2": -0.92, "asymmetry": 0.5, "Vzz_axis": "along b", "isotope": "93Nb", "quadrupole_coupling_size_MHz": 7.12, "highest_NQR_line_MHz": 1.16}, "Nb2": {"Vzz_1e21_V_per_m2": -2.07, "asymmetry": 0.07, "Vzz_axis": "along c", "isotope": "93Nb", "quadrupole_coupling_size_MHz": 16.0, "highest_NQR_line_MHz": 2.66}, "Nb3": {"Vzz_1e21_V_per_m2": 0.78, "asymmetry": 0.47, "Vzz_axis": "along c", "isotope": "93Nb", "quadrupole_coupling_size_MHz": 6.06, "highest_NQR_line_MHz": 0.992}}}, "structure": {"cell": {"a": 4.651, "b": 9.823, "c": 4.691}, "sites": [["Ti", "2a", 0, 0, 0], ["Nb", "2c", 0.5, 0, 0.5], ["Nb", "4i", 0, 0.3279, 0], ["Nb", "4j", 0, 0.1665, 0.5]], "relaxed_in": "r²SCAN", "starting_structure": "a calculated one from the Alexandria database"}, "ground_state": {"method": "r²SCAN", "program": "dft", "energy_above_hull_meV_per_atom": 26, "magnetic_order": "none"}, "notes_on_the_results": {"notes": ["At Nb1, a coarser mesh of k-points changes the gradient by 6%.", "At Nb3, a coarser mesh of k-points changes the gradient by 15%.", "By Löwdin's projections, Nb1's d orbitals hold 4.39 electrons, and dxy + dx²−y² − (dxz + dyz)/2 − dz² is −0.02, with z along the axis of Vzz; Nb2's d orbitals hold 4.42 electrons, and dxy + dx²−y² − (dxz + dyz)/2 − dz² is +0.02, with z along the axis of Vzz; Nb3's d orbitals hold 4.40 electrons, and dxy + dx²−y² − (dxz + dyz)/2 − dz² is −0.01, with z along the axis of Vzz. These counts move charge from anions to cations, so they compare only between sites with like neighbours, and to about 0.03 electron. A positive imbalance makes Vzz more positive, but uneven p orbitals, which aren't counted, often outweigh it.", "At Ti, a coarser mesh of k-points may change the gradient by up to a quarter, or by 0.04 × 10²¹ V/m² where it is small.", "The remaining notes are on the crystal's structure and ground state.", "Another structure of this formula, one from Alexandria in space group Cmmm too but with its atoms arranged differently, lies 5 meV per atom below the crystal."]}, "run_times": {"this_property": ["r²SCAN single point with electric field gradients, 2 runs (6 atoms): 12 s (3,888 k-points) and 12 s (1,890 k-points) on 16 vCPUs.", "r²SCAN single point (6 atoms, 864 k-points): 37 s on 4 vCPUs (Intel Xeon).", "Together these used 8.9 vCPU-minutes."]}}